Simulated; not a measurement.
{"title": "On NiCl₂(10-14), one Ni atom takes 1 NH₃", "sort": "ligand addition", "process": "A model of a step in thermal atomic layer etching. Materials and reagents are varied systematically, so this pair needn't be a known or workable etch.", "surface": "NiCl₂(10-14). The reacting atom is one of the top Ni atoms, chosen for its low coordination. It starts with 5 Cl as neighbours, of which no Cl is terminal.", "notation": "Each energy is that of its equation's right side less the left, so it's negative where energy is released. What isn't in square brackets is a gas.", "series": [{"series": "On chlorides, heavier halides and chlorinated surfaces, a metal atom takes 1 NH₃", "what_changes": "the surface", "here": "NiCl₂(10-14)"}, {"series": "On the (10-14) face of a dichloride of the CdCl₂ type, a metal atom takes 1 NH₃", "what_changes": "the compound", "here": "NiCl₂"}, {"series": "On NiCl₂(10-14), one Ni atom takes 1 of a neutral base", "what_changes": "the ligand", "here": "NH₃"}, {"series": "On NiCl₂(10-14), one Ni atom takes one NH₃ after another", "what_changes": "their number", "here": 1}], "method": {"slab": "The slab was cut from the crystal, at r²SCAN+rVV10's lattice, as a stoichiometric and nonpolar one whose ending the learned potential PET-MAD chose. Both its sides were relaxed in r²SCAN+rVV10 before its lowest atoms were held. Its ions start in high spin, all parallel. The searches for lower electronic states keep that order, and no Hubbard U is used. For this record DFT relaxed all but the 18 held atoms of the slab's 72 (Ni₂₄Cl₄₈), in a periodic cell of 12.48 by 12.48 Å at 112° (1.44 nm²) that is 27.5 Å high.", "dft": "Plane-wave PAW DFT in our DFT code, with a cutoff of 570 eV (around which the plane waves fade out), the Γ point alone, Gaussian smearing of 0.02 eV and a dipole correction. Each gas is one molecule in a box, at the same cutoff. Structures were converged on r²SCAN+rVV10's own forces, to 0.03 eV/Å unless a doubt says otherwise, by our optimiser, in which a learned potential only chooses the next point. Each energy is then a single point with a search for lower electronic states, magnetic ones included. The values in HSE06-D3(BJ), rev-vdW-DF2, RPBE and ωB97M-V are such single points on r²SCAN+rVV10's structures, and not those methods' own minima or saddles. RPBE has no dispersion term, so can put a state that dispersion binds, as it does a large adsorbed molecule, far too high.", "search": "Each changed surface was searched with the potential PET-MAD-S 1.6, learned from r²SCAN without spin, with D3(BJ) added, in 144 to 480 relaxations from random starts, short hot dynamics, ligands placed anew and hops of anions. That potential was shown Mg in place of Ni, and Zn for the reacting atom. The lowest forms were then annealed and ranked again by a second learned potential, for further starts. Only forms in which every ligand is whole and bonded to the reacting atom, and no other metal atom has moved by over 1.6 Å, were counted. Those counts include a deeper search, from new starts and with more moves of anions, for the surface without its Ni atom and 2 Cl. The vacancy was also searched without the limit on moves, which gained 0.1 eV at most. Molecules' shapes and spins were searched with the learned potential OrbMol-v2. DFT relaxed the lowest one or few of each, and its own lowest is given. A lower form may exist.", "crystal": "The bulk crystal is NiCl₂ in the space group R-3m, relaxed in r²SCAN+rVV10, with a 7×7×7 mesh of k-points. It starts as a ferromagnet, and its largest moment in μB ends at 1.7 in HSE06-D3(BJ), 1.5 in RPBE, 1.4 in rev-vdW-DF2, 1.6 in r²SCAN+rVV10 and 1.7 in ωB97M-V."}, "known_errors": ["This sort of step hasn't been checked against measurements on surfaces.", "A search with twice the effort and another seed led DFT to a form of one of the changed surfaces over 0.1 eV lower in 11 of 46 repeated cases (by up to 1.33 eV). Those repeats were made without any deeper search. On halides, slabs with 1.5 to 2.1 times the atoms changed 12 cases' energies by 0.076 eV on average (2.1% of their mean size), and by at most 0.22. VASP, on the same structures and where it found the same total moments, changed 26 cases' energies by 0.035 eV on average (1.3% of their mean size), and by at most 0.18. A finer k-mesh changed 24 cases' energies by 0.007 eV on average (0.2% of their mean size), and by at most 0.08.", "With two or more ligands on the atom, one search alone can miss a far lower form. ", "Molecules and crystals passed our check of the changes between like cases, against measured or tabulated enthalpies, which include the vibrations that these energies lack. r²SCAN+rVV10's mean errors, with their shares of the enthalpies' mean size, were 0.17 eV (5%) for 19 sublimations of halides, 0.10 eV (9%) for 13 gaseous dimers and adducts, 0.31 eV (33%) for 9 gas reactions that each exchange two to four F for Cl (half of it from InF₃ alone) and 0.33 eV (35%) for 4 reactions that form gaseous acetylacetonates. In the first two groups its values mostly lie above the enthalpies. On r²SCAN+rVV10's structures the four shares were 4, 8, 50 and 52% in HSE06-D3(BJ); 11, 10, 39 and 46% in rev-vdW-DF2; 43, 42, 41 and 53% in RPBE; 4, 5, 35 and 24% in ωB97M-V.", "Energies are electronic ones, extrapolated to no smearing, with no zero-point, thermal or entropy terms and no spin–orbit coupling. They hold for this slab and coverage, and the slab's size wasn't varied for this case.", "These are differences between minima. No barrier was calculated, nor any decomposition of the ligands, and each gas is the one written molecule, though some would condense or form larger ones."], "values": [{"quantity": "energy to take up the last ligand", "definition": "[the starting surface] + NH₃ → [the surface with 1 NH₃ on its Ni atom]", "eV": {"r²SCAN+rVV10": -1.27, "HSE06-D3(BJ)": -1.18, "rev-vdW-DF2": -1.14, "RPBE": -0.71, "ωB97M-V": -1.24}, "agreement": "The 4 methods with dispersion agree on the sign, and span 0.13 eV, or 10% of r²SCAN+rVV10's value. RPBE, without dispersion, has the same sign as r²SCAN+rVV10."}, {"quantity": "energy for the atom to leave with its ligands", "definition": "[the surface with 1 NH₃ on its Ni atom] → [the surface without its Ni atom and 2 Cl] + NiCl₂(NH₃)", "eV": {"r²SCAN+rVV10": 3.38, "HSE06-D3(BJ)": 3.2, "rev-vdW-DF2": 2.84, "RPBE": 1.25, "ωB97M-V": 3.42}, "agreement": "The 4 methods with dispersion agree on the sign, and span 0.58 eV, or 17% of r²SCAN+rVV10's value. RPBE, without dispersion, has the same sign as r²SCAN+rVV10."}, {"quantity": "energy for the atom to leave as its plain halide", "definition": "[the starting surface] → [the surface without its Ni atom and 2 Cl] + NiCl₂", "eV": {"r²SCAN+rVV10": 3.42, "HSE06-D3(BJ)": 3.31, "rev-vdW-DF2": 2.75, "RPBE": 1.39, "ωB97M-V": 3.47}, "agreement": "The 4 methods with dispersion agree on the sign, and span 0.72 eV, or 21% of r²SCAN+rVV10's value. RPBE, without dispersion, has the same sign as r²SCAN+rVV10."}, {"quantity": "energy of the whole removal from this site", "definition": "[the starting surface] + NH₃ → [the surface without its Ni atom and 2 Cl] + NiCl₂(NH₃)", "eV": {"r²SCAN+rVV10": 2.11, "HSE06-D3(BJ)": 2.02, "rev-vdW-DF2": 1.7, "RPBE": 0.54, "ωB97M-V": 2.18}, "agreement": "The 4 methods with dispersion agree on the sign, and span 0.48 eV, or 23% of r²SCAN+rVV10's value. RPBE, without dispersion, has the same sign as r²SCAN+rVV10."}, {"quantity": "energy of the whole removal from the bulk crystal", "definition": "[one Ni atom's share of the bulk crystal] + NH₃ → NiCl₂(NH₃)", "eV": {"r²SCAN+rVV10": 1.3, "HSE06-D3(BJ)": 1.28, "rev-vdW-DF2": 0.99, "RPBE": 0.04, "ωB97M-V": 1.33}, "agreement": "The 4 methods with dispersion agree on the sign, and span 0.34 eV, or 26% of r²SCAN+rVV10's value. RPBE, without dispersion, has the same sign as r²SCAN+rVV10."}], "states": {"about": "All of these are r²SCAN+rVV10's, unless a key names another method. An atom's number is its place in the cell, and a bonded neighbour is any atom within about 1.3 times the sum of the covalent radii. Atoms' moments are Hirshfeld's. A slab's gap and edges are those of the whole thin slab at its k-points, surface states and underside included, so they aren't the material's own. Where a molecule has no bound empty level, its LUMO is a state of its box. The dipole is the whole cell's, and is positive where its positive end is on top. Numbers differ from state to state. Positions are those of the reacting atom, its ligands and their bonded neighbours, or of the atoms around a vacancy, with the vacuum along +z.", "each": [{"state": "the starting surface", "formula": "Ni₂₄Cl₄₈", "bonded_neighbours_Å": {"Ni23": "Cl61 2.30, Cl66 2.30, Cl48 2.32, Cl58 2.41, Cl57 2.41"}, "bonds_that_tie_it_to_the_surface_Å": {"Ni23": [2.3, 2.3, 2.32, 2.41, 2.41]}, "bader_charges_e": {"Ni23": 1.11}, "moments_muB": {"cell": 48.0, "Ni23": 1.62, "sizes on the other Ni": "1.59 to 1.62"}, "gap_eV": {"r²SCAN+rVV10": 1.77, "HSE06-D3(BJ)": 3.66}, "band_edges_from_the_vacuum_eV": {"r²SCAN+rVV10": {"highest_filled": -6.74, "lowest_empty": -4.97}, "HSE06-D3(BJ)": {"highest_filled": -7.54, "lowest_empty": -3.88}}, "dipole_e_Å": 0.0, "positions_Å": "Ni23 9.66 1.98 13.49; Cl48 9.74 2.10 11.17; Cl57 9.17 4.34 13.56; Cl58 12.03 2.41 13.56; Cl61 10.26 -0.20 13.86; Cl66 7.41 1.73 13.87"}, {"state": "the surface with 1 NH₃ on its Ni atom", "formula": "Ni₂₄NH₃Cl₄₈", "other_starts_relaxed_by_dft_lie_higher_by_eV": [0.0, 0.0, 0.74], "bonded_neighbours_Å": {"Ni23": "N73 2.05, Cl66 2.37, Cl61 2.37, Cl48 2.44, Cl58 2.46, Cl57 2.46"}, "bonds_that_tie_it_to_the_surface_Å": {"Ni23": [2.37, 2.37, 2.44, 2.46, 2.46]}, "ligands'_bonds_to_metal_atoms_Å": ["NH₃: N73–Ni23 2.05"], "rise_from_its_starting_place_Å": 0.23, "bader_charges_e": {"Ni23": 1.14, "N73": -1.08, "sum over the ligands": 0.14}, "moments_muB": {"cell": 48.0, "Ni23": 1.6, "sizes on the other Ni": "1.59 to 1.62"}, "gap_eV": {"r²SCAN+rVV10": 1.71, "HSE06-D3(BJ)": 3.59}, "band_edges_from_the_vacuum_eV": {"r²SCAN+rVV10": {"highest_filled": -5.98, "lowest_empty": -4.27}, "HSE06-D3(BJ)": {"highest_filled": -6.79, "lowest_empty": -3.2}}, "dipole_e_Å": 0.62, "positions_Å": "Ni23 9.69 2.04 13.71; Cl48 9.74 2.10 11.28; Cl57 9.13 4.42 13.57; Cl58 12.12 2.41 13.57; Cl61 10.31 -0.25 13.84; Cl66 7.34 1.75 13.84; N73 9.82 2.22 15.75; H74 10.32 3.05 16.03; H75 10.29 1.41 16.14; H76 8.88 2.25 16.14"}, {"state": "NH₃", "formula": "NH₃", "bader_charges_e": {"N1": -1.05}}, {"state": "the surface without its Ni atom and 2 Cl", "formula": "Ni₂₃Cl₄₆", "other_starts_relaxed_by_dft_lie_higher_by_eV": [0.0, 1.11], "bonded_neighbours_Å": {"Cl47": "Ni19 2.32, Ni16 2.32", "Cl57": "Ni23 2.20, Ni19 2.41", "Cl56": "Ni22 2.20, Ni16 2.41", "Ni23": "Cl57 2.20, Cl59 2.24, Cl60 2.29, Cl58 2.30", "Ni22": "Cl56 2.20, Cl63 2.24, Cl54 2.29, Cl45 2.29", "Cl59": "Ni23 2.24, Ni17 2.34", "Ni21": "Cl52 2.36, Cl53 2.37, Cl55 2.38, Cl58 2.40, Cl33 2.40, Cl60 2.44", "Ni17": "Cl61 2.29, Cl33 2.32, Cl59 2.34, Cl48 2.39, Cl60 2.41"}, "moments_muB": {"cell": 46.0, "sizes on the other Ni": "1.59 to 1.64"}, "gap_eV": {"r²SCAN+rVV10": 1.41, "HSE06-D3(BJ)": 3.27}, "dipole_e_Å": 0.2, "positions_Å": "Ni17 15.47 -1.84 13.50; Ni21 15.00 0.59 11.11; Ni22 6.77 4.25 13.47; Ni23 12.85 0.17 13.47; Cl47 9.73 2.09 11.12; Cl56 8.97 4.28 13.61; Cl57 12.05 2.21 13.61; Cl59 13.18 -2.00 13.97"}, {"state": "NiCl₂(NH₃)", "formula": "NiNH₃Cl₂", "other_starts_relaxed_by_dft_lie_higher_by_eV": [0.26], "bonded_neighbours_Å": {"Ni1": "N4 2.01, Cl3 2.11, Cl2 2.11"}, "bader_charges_e": {"Ni1": 1.04, "Cl2": -0.6, "Cl3": -0.6, "N4": -1.07}, "moments_muB": {"molecule": 2.0, "Ni1": 1.6, "Cl2": 0.16, "Cl3": 0.16}, "homo_lumo_gap_eV": {"r²SCAN+rVV10": 1.68, "HSE06-D3(BJ)": 3.73}, "positions_Å": "Ni1 7.30 7.96 7.98; Cl2 7.39 9.78 9.03; Cl3 6.62 6.55 6.56; N4 8.79 6.93 8.86; H5 9.35 7.54 9.45; H6 9.39 6.49 8.17; H7 8.41 6.18 9.44"}, {"state": "NiCl₂", "formula": "NiCl₂", "bonded_neighbours_Å": {"Ni1": "Cl3 2.04, Cl2 2.04"}, "bader_charges_e": {"Ni1": 0.99, "Cl3": -0.49}, "moments_muB": {"molecule": 2.0, "Ni1": 1.55, "Cl2": 0.22, "Cl3": 0.22}}]}, "run_times": ["r²SCAN+rVV10 relaxation in our DFT code, with the learned potential PET-MAD choosing the steps, 11 runs (69 to 76 atoms): 149 to 528 s each on 16 vCPUs (AMD EPYC).", "r²SCAN+rVV10 single point in our DFT code, with a search for lower electronic states, 11 runs (69 to 76 atoms): 85 to 244 s each on 16 vCPUs (AMD EPYC, Intel Xeon).", "search for low forms with the learned potential PET-MAD and D3(BJ), 3 runs (69 to 76 atoms): 631 to 751 s each on 16 vCPUs (AMD EPYC, Intel Xeon).", "search for low forms with the learned potential PET-MAD and D3(BJ), 3 runs (69 to 72 atoms): 618 to 865 s each on 32 vCPUs (AMD EPYC, Intel Xeon).", "rev-vdW-DF2 single point in our DFT code, with a search for lower electronic states, 4 runs (69 to 76 atoms): 80 to 119 s each on 16 vCPUs (AMD EPYC).", "RPBE single point in our DFT code, with a search for lower electronic states, 4 runs (69 to 76 atoms): 42 to 64 s each on 16 vCPUs (AMD EPYC).", "HSE06-D3(BJ) single point in our DFT code, with a search for lower electronic states, 3 runs (69 to 72 atoms): 21 to 25 s each on one H200.", "ωB97M-V single point in our DFT code, with a search for lower electronic states, 3 runs (69 to 72 atoms): 49 to 63 s each on one H200.", "anneals by molecular dynamics, and relaxations with a learned potential, and not DFT, 3 runs (69 to 76 atoms): 100 to 121 s each on one shared H100.", "HSE06-D3(BJ) single point in our DFT code, with a search for lower electronic states (76 atoms): 19 s on one H100.", "ωB97M-V single point in our DFT code, with a search for lower electronic states (76 atoms): 41 s on one H100.", "search for a molecule's low forms with the learned potential OrbMol-v2, 3 runs (3 to 7 atoms): 16 to 17 s each on 8 vCPUs (AMD EPYC).", "r²SCAN+rVV10 relaxation of a molecule in our DFT code, with the learned potential OrbMol-v2 choosing the steps, 4 runs (3 to 7 atoms): 15 to 122 s each on 16 vCPUs (AMD EPYC).", "r²SCAN+rVV10 single point of a molecule in our DFT code, with a search for lower electronic states, 4 runs (3 to 7 atoms): 36 to 270 s each on 8 vCPUs (AMD EPYC).", "rev-vdW-DF2 single point of a molecule in our DFT code, with a search for lower electronic states, 3 runs (3 to 7 atoms): 23 to 78 s each on 8 vCPUs (AMD EPYC).", "RPBE single point of a molecule in our DFT code, with a search for lower electronic states, 3 runs (3 to 7 atoms): 12 to 44 s each on 8 vCPUs (AMD EPYC).", "HSE06-D3(BJ) single point of a molecule in our DFT code, with a search for lower electronic states (4 atoms): 23 s on 8 vCPUs (AMD EPYC).", "ωB97M-V single point of a molecule in our DFT code, with a search for lower electronic states (4 atoms): 68 s on 8 vCPUs (AMD EPYC).", "HSE06-D3(BJ) single point of a molecule in our DFT code, with a search for lower electronic states (7 atoms): 12 s on one H100.", "ωB97M-V single point of a molecule in our DFT code, with a search for lower electronic states, 2 runs (3 to 7 atoms): 22 to 26 s each on one H200.", "HSE06-D3(BJ) single point of a molecule in our DFT code, with a search for lower electronic states (3 atoms): 13 s on one H200.", "r²SCAN+rVV10 single point of the bulk crystal in our DFT code, with a search for lower electronic states (3 atoms): 4 s on 16 vCPUs (AMD EPYC).", "rev-vdW-DF2 single point of the bulk crystal in our DFT code, with a search for lower electronic states (3 atoms): 5 s on 16 vCPUs (AMD EPYC).", "RPBE single point of the bulk crystal in our DFT code, with a search for lower electronic states (3 atoms): 4 s on 16 vCPUs (AMD EPYC).", "HSE06-D3(BJ) single point of the bulk crystal in our DFT code, with a search for lower electronic states (3 atoms): 46 s on 16 vCPUs (AMD EPYC).", "ωB97M-V single point of the bulk crystal in our DFT code, with a search for lower electronic states (3 atoms): 14 s on one H200."]}